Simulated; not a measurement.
{"formula": "SmMoO4F", "space_group": "P2_1/c", "property": "orbital make-up of the electronic states", "method": {"name": "r²SCAN, with Löwdin's projections of the states", "program": "our DFT code", "known_error": "In our tests on 61 crystals, our DFT code and VASP agreed within 0.05 eV on a centre and 1 point on a share nine times in ten, but another choice of orbitals often changes a share by 10 to 60% of itself, and typically moves a centre by 0.1 eV, or by 0.3 for an early metal's d and 0.7 for a metal's p."}, "notes": ["Our DFT code projects the states on free atoms' orbitals, made orthogonal by Löwdin's method, and our own script averages over energy, so counts and shares are approximate.", "A shell's centre is the mean energy of the middle 80% of its filled states, over all its element's atoms, and its marks are the means around their 10% and 90% points. Its count includes its share of the bonds, so a formally empty shell has one too.", "What a shell has below the lowest energy that is counted, as in the 2s bands of N, O and F, is left out, so its count can be short.", "Energies are from the valence-band top, and states are counted down to −12 eV. A shell may have gaps between its marks, so its centre is a mean and needn't be a level. Weight in a distant band can pull a mark far out, and the centre too.", "The shares of the highest filled and the lowest empty state are means over any states that are degenerate with them. Those within 0.3 eV can differ, since a flatter band nearby can outweigh that state.", "The rest of the states lies in shells that aren't named, such as most elements' outer s, or in no orbital, as between the atoms. Most metals' empty p shells aren't projected on, so their neighbours' counts and shares take in part of that weight.", "The d shell of Sm is wide enough to take in part of the neighbours' states, so its weight in the filled states can be too high.", "The remaining notes are on the crystal's structure and ground state.", "Sm is calculated as trivalent, with its 4f electrons held in the core, so their moment and levels are left out. Its PAW file is pslibrary's, regenerated with an added f projector that was set by agreement with VASP.", "Sm's empty 4f level may really lie below the conduction band, and narrow the gap.", "The gap in r²SCAN is usually too narrow, unless a real 4f level lies inside it."], "values": {"filled_shells": {"Sm 5d": {"electrons_per_atom": 1.0, "centre_eV": -2.81, "lower_mark_eV": -4.1, "upper_mark_eV": -0.9}, "Mo 4d": {"electrons_per_atom": 3.4, "centre_eV": -3.55, "lower_mark_eV": -4.2, "upper_mark_eV": -2.4}, "O 2p": {"electrons_per_atom": 4.7, "centre_eV": -1.81, "lower_mark_eV": -3.9, "upper_mark_eV": -0.3}, "F 2p": {"electrons_per_atom": 5.6, "centre_eV": -2.17, "lower_mark_eV": -3.4, "upper_mark_eV": -1.0}}, "shares_within_0.3_eV_of_the_valence_band_top_percent": {"O 2p": 95, "F 2p": 2, "Sm 5d": 1, "Mo 4d": 1, "the rest": 2}, "shares_within_0.3_eV_of_the_conduction_band_bottom_percent": {"Mo 4d": 55, "O 2p": 29, "Sm 5d": 11, "the rest": 4}, "shares_of_the_highest_filled_state_percent": {"O 2p": 97, "Sm 5d": 1, "the rest": 1}, "shares_of_the_lowest_empty_state_percent": {"Mo 4d": 56, "O 2p": 24, "Sm 5d": 15, "F 2p": 1, "the rest": 4}}, "structure": {"cell": {"a": 5.283, "b": 12.489, "c": 6.785, "beta": 112.85}, "sites": [["Sm", "4e", 0.1384, 0.0529, 0.2994], ["Mo", "4e", 0.4219, 0.1425, 0.8699], ["O", "4e", 0.1955, 0.0666, 0.9597], ["O", "4e", 0.2686, 0.653, 0.4127], ["O", "4e", 0.3081, 0.227, 0.2923], ["O", "4e", 0.4918, 0.0693, 0.6666], ["F", "4e", 0.0487, 0.5988, 0.9622]], "relaxed_in": "r²SCAN", "starting_structure": "a calculated one from the Materials Project"}, "ground_state": {"method": "r²SCAN", "program": "our DFT code", "energy_above_hull_meV_per_atom": 1, "magnetic_order_without_4f_moments": "none"}, "run_times": {"this_property": ["Our DFT code, r²SCAN single point with density of states (28 atoms, 60 k-points, 540-point k-mesh for the density of states): 71 s on 16 vCPUs (AMD EPYC)."]}}